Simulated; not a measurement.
{"formula": "CrNb4S8", "space_group": "P6_3/mmc", "property": "thermal expansion", "method": {"name": "the quasi-harmonic approximation to first order (Grüneisen's relation), by finite displacements in r²SCAN", "program": "The DFT code for the forces and stresses, with our own scripts for the phonons and their sums", "known_error": "In our test of r²SCAN on 24 metals, mostly elements, the mean coefficient near 300 K was typically 10% from the measured one, and nine in ten were within 27%, while along an axis r²SCAN and PBEsol differed by up to 7 × 10⁻⁶/K in seven metals, and by 17 in a layered one."}, "notes": ["The phonons are frozen waves at 2 special wavevectors, in supercells of up to 104 atoms, with the crystal pulled and pushed by up to 0.8%.", "The modes and the stiffness are kept as at 0 K, so above 300 K a real crystal's coefficient usually rises further than these do.", "The full quasi-harmonic approximation, which lets the crystal soften as it swells and here, as a simplification, takes each frequency as a straight line in the strain, is no surer than the first order.", "The listed modes are at the volume of 0 K, and their Grüneisen parameters are for pressure from all sides. A single mode's is less sure than a group's, above all at a low frequency.", "In a metal the axes are much less sure than their mean.", "Left out are defects, melting and other changes of phase, and any anharmonicity beyond the modes' shift with strain.", "The spins are held in their order of 0 K at every temperature, so the change of volume as that order is lost, as in Invar, is left out too, as is their heat capacity.", "Heat's excitation of an ion's low-lying d or f levels isn't calculated, so where such levels are unequally filled the axes can be far off.", "In our test of r²SCAN on magnetic metals, the mean coefficient was 1% too high for Fe, 18% too high for Co, 19% too low for Ni (against values from memory), and 2.4 times the measured one for Cr, which is near its Néel point.", "A mean coefficient is over the directions, and at one temperature unless a range is named. The bulk moduli are Reuss's bound. Those at 0 and 300 K are the static lattice's at those temperatures' volumes, so they have only the softening that comes from swelling. The modes are grouped by frequency, and their Grüneisen parameters are weighted by heat capacity. Those, the thermal pressures and any compliances are at the volume of 0 K with zero-point motion, and the mean coefficient is the thermal pressure over three times the modulus there.", "Wavevectors q are in the reciprocal axes of the conventional cell.", "The remaining notes are on the crystal's structure and ground state.", "Without a U, r²SCAN can turn an insulating sulfide or selenide with moments into a metal, as r²SCAN did GaV₄S₈ in our tests, though most such metals had no gap in HSE06 either.", "r²SCAN can give a metal moments that are too large, or that the real one lacks, and can choose the wrong order."], "caution": "Some of these results are doubtful; see the notes after them.", "structure": {"cell": {"a": 6.682, "c": 12.106}, "sites": [["Cr", "2a", 0, 0, 0], ["Nb", "2b", 0, 0, 0.25], ["Nb", "6h", 0.4937, 0.9874, 0.25], ["S", "4f", "1/3", "2/3", 0.1185], ["S", "12k", 0.1661, 0.3322, 0.6212]], "relaxed_in": "r²SCAN", "starting_structure": "a calculated one from the Materials Project"}, "values": {"mean_linear_expansion_at_300_K_1e-6_per_K": 8.9, "expansion_by_axis_at_300_K_1e-6_per_K": {"a": 6.7, "b": 6.7, "c": 13.2}, "thermal_pressure_by_axis_at_300_K_MPa_per_K": {"a": 2.1, "b": 2.1, "c": 2.0}, "compliances_at_0_K_per_TPa": {"S11 + S12": 3.99, "S13": -0.91, "S33": 8.66}, "mean_linear_expansion_by_temperature_1e-6_per_K": {"100 K": 4.0, "200 K": 7.6, "300 K": 8.9, "400 K": 9.5, "500 K": 9.8, "700 K": 10.1, "1000 K": 10.3, "1300 K": null}, "mean_linear_expansion_from_300_to_1000_K_1e-6_per_K": 9.9, "fully_quasi_harmonic_expansion_at_300_K_1e-6_per_K": 9.2, "electrons_part_of_expansion_1e-6_per_K": 0.1, "mean_gruneisen_parameter_at_300_K": 1.03, "mean_frequency_by_third_of_the_modes_cm-1": {"lowest": 149, "middle": 293, "highest": 356}, "gruneisen_parameter_by_third_of_the_modes": {"lowest": 1.1, "middle": 1.1, "highest": 0.9}, "part_of_mean_expansion_by_third_of_the_modes_1e-6_per_K": {"lowest": 3.5, "middle": 2.9, "highest": 2.4}, "thermal_pressure_at_300_K_MPa_per_K": 2.1, "zero_point_swelling_percent_of_volume": 0.55, "volume_at_300_K_Å3_per_atom": 18.19, "density_at_300_K_g_per_cm3": 4.78, "static_bulk_modulus_GPa": 79, "bulk_modulus_at_0_K_GPa": 77, "bulk_modulus_at_300_K_GPa": 75, "heat_capacity_at_constant_pressure_at_300_K_J_per_K_mol_atoms": 21.9, "specific_heat_at_300_K_J_per_g_K": 0.419, "electrons_part_of_heat_capacity_J_per_K_mol_atoms": 0.2, "calculated_wavevectors": [{"at": "q = (1/4, 0, 0)", "percent_of_zone": 50.0, "modes_as_cm-1_and_gruneisen_parameter": [[50, 1.9], [56, 0.7], [80, 2.3], [84, 1.7], [90, 1.1], [105, 1.2], [138, 0.8], [143, 1.0], [145, 0.9], [153, 1.1], [153, 1.2], [153, 0.8], [156, 0.8], [158, 0.8], [162, 0.7], [168, 1.2], [168, 1.2], [169, 0.7], [171, 0.85], [171, 1.19], [182, 1.03], [184, 1.01], [187, 1.35], [194, 1.12], [194, 1.73], [196, 0.89], [219, 1.68], [223, 1.72], [231, 1.52], [240, 1.65], [268, 0.68], [274, 0.7], [276, 0.69], [282, 0.8], [284, 0.69], [286, 0.61], [290, 0.65], [294, 0.86], [295, 0.53], [299, 0.77], [308, 1.09], [309, 1.73], [313, 1.66], [317, 1.11], [321, 2.02], [322, 1.86], [324, 0.75], [324, 0.73], [327, 0.86], [328, 0.68], [328, 0.78], [329, 1.22], [329, 0.72], [330, 1.06], [331, 0.87], [333, 0.86], [333, 0.4], [336, 0.51], [343, 0.83], [343, 1.04], [344, 0.8], [345, 1.01], [350, 0.46], [353, 0.61], [354, 0.69], [356, 0.99], [358, 0.65], [358, 1.27], [359, 0.76], [362, 1.61], [368, 1.28], [369, 0.85], [371, 1.36], [372, 1.34], [391, 0.82], [393, 0.5], [394, 0.52], [398, 0.81]]}, {"at": "q = (1/4, 1/4, 0)", "percent_of_zone": 50.0, "modes_as_cm-1_and_gruneisen_parameter": [[87, 1.5], [89, 1.3], [96, 0.8], [113, 1.1], [123, 0.9], [129, 1.2], [130, 0.9], [131, 1.1], [139, 1.4], [143, 1.1], [143, 0.8], [144, 0.8], [147, 0.9], [148, 1.0], [167, 1.0], [171, 0.88], [171, 0.97], [177, 1.15], [178, 0.84], [181, 1.05], [181, 0.96], [182, 0.87], [188, 0.92], [191, 0.93], [192, 1.64], [201, 1.83], [208, 1.6], [217, 1.62], [227, 1.4], [240, 1.8], [275, 0.59], [277, 0.77], [281, 0.57], [285, 0.78], [287, 0.72], [291, 0.82], [292, 0.74], [299, 0.59], [303, 0.95], [308, 1.76], [310, 0.99], [310, 1.03], [314, 1.8], [319, 0.97], [322, 0.75], [323, 0.84], [323, 0.76], [325, 0.7], [325, 1.13], [325, 0.69], [328, 0.48], [328, 1.29], [329, 0.52], [330, 1.31], [332, 0.83], [332, 0.73], [333, 0.58], [333, 0.69], [339, 1.05], [340, 1.25], [347, 1.46], [348, 1.36], [349, 0.74], [350, 0.94], [353, 1.26], [355, 1.27], [356, 0.41], [357, 0.6], [357, 0.88], [360, 1.12], [363, 1.21], [364, 0.82], [373, 1.42], [374, 1.4], [381, 0.76], [385, 0.78], [394, 0.49], [395, 0.5]]}]}, "ground_state": {"method": "r²SCAN", "program": "dft", "energy_above_hull_meV_per_atom": 0, "magnetic_order": "antiferromagnetic"}, "notes_on_the_results": {"notes": ["As a check, a set that samples the zone more coarsely (one special wavevector, in a supercell of 52 atoms) gives a mean coefficient of 8.7 × 10⁻⁶/K and a mean Grüneisen parameter of 1.01, both at 300 K. Along an axis the two sets' coefficients differ by up to 0.6 × 10⁻⁶/K. Both sets were chosen by the learned potential PET-OMat, which gives 11.3 × 10⁻⁶/K for the mean coefficient at 300 K, on a structure that the potential relaxed and DFT didn't.", "By 1300 K its length along an axis has changed by over 1.7%, beyond which this first-order theory isn't trusted. At face value, and if the crystal stays solid, its mean coefficient is 10.5 × 10⁻⁶/K at 1300 K, which isn't counted as a result.", "In the coarser set of wavevectors, the Grüneisen parameters of the groups of modes differ by up to 0.06, and their mean frequencies by up to 1%.", "No mode at these wavevectors has a negative Grüneisen parameter.", "In DFT the crystal has no imaginary mode at the wavevectors that were calculated for these numbers, near the volume that zero-point motion gives it. The electrons are smeared by 0.25 eV, which can hide an instability that comes from states near the Fermi level. The crystal is stable throughout the zone in the learned potential PET-OMat, on a structure that the potential relaxed and DFT didn't.", "A separate calculation of its harmonic spectrum, by frozen waves, found no imaginary mode at its own wavevectors."]}, "run_times": {"this_property": ["The learned potential PET-OMat, relaxation, and quasi-harmonic phonons in supercells (26-atom unit cell): 5.0 min on 4 vCPUs (AMD EPYC).", "r²SCAN single point, 178 runs (spin-polarised): from 46 s (52 atoms, 54 k-points) to 15 min (104 atoms, 18 k-points) on 16 vCPUs (Intel Xeon), summing to 14 h.", "Together these used 230 vCPU-hours."]}}